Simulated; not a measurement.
{"formula": "CaSnSiO5", "space_group": "C2/c", "property": "the elastic constants, and the bulk, shear and Young's moduli", "method": {"name": "small strains, starting from the crystal as relaxed in r²SCAN+D3", "program": "our DFT code", "run_in": "r²SCAN+D3", "as_run": ["Our DFT code strained the relaxed crystal, in r²SCAN+D3."], "in_general": "The cell is strained slightly along each independent direction, its atoms are relaxed, and the elastic constants are read from the stresses, in the ground state's own method and magnetic order. The moduli are Hill's means for a dense polycrystal at 0 K. They say how a perfect crystal gives at first, and nothing of when it yields or breaks. Our DFT code, VASP or ABINIT gives the forces and stresses, and our own scripts fit the constants to them. Outside our DFT code they also relax the atoms, and they correct VASP's stress for its cutoff."}, "notes": ["Our DFT code strained the relaxed crystal, in r²SCAN+D3."], "caution": "Some of these results are doubtful; see the notes after them.", "values": {"bulk_modulus_in_GPa": null, "shear_modulus_in_GPa": null, "Young's_modulus_in_GPa": null}, "structure": {"cell": {"a": 6.66, "b": 8.886, "c": 7.139, "beta": 113.35}, "sites": [["Ca", "4e", 0, 0.3377, 0.25], ["Sn", "4a", 0, 0, 0], ["Si", "4e", 0, 0.6815, 0.25], ["O", "4e", 0, 0.0884, 0.25], ["O", "8f", 0.1108, 0.2128, 0.6286], ["O", "8f", 0.1746, 0.4329, 0.9142]], "relaxed_in": "r²SCAN+D3", "starting_structure": "a measured one from the Crystallography Open Database"}, "notes_on_the_results": {"notes": ["Stiffness: a strain of about 1% moves atoms by up to 0.19 Å, too far for the stresses to be taken as linear in it, so there are no reliable elastic constants. The crystal is very soft along that motion, or unstable. Atoms of the site Ca move furthest, one of them roughly along c, under the strain ε₅ = −1.5%, ε₆ = +1.5% (x along a and y in the plane of a and b).", "A linear fit to the stresses all the same gives, in GPa, C₁₁ = 196, C₁₂ = 76.8, C₁₃ = 64.1, C₂₂ = 327, C₂₃ = 95.7, C₃₃ = 216, C₄₄ = 37.7, C₅₅ = 86.0, C₆₆ = 18.6, C₁₅ = 41.1, C₂₅ = 4.6, C₃₅ = −14.2, C₄₆ = 41.6 (atoms relaxed under strains of about 1%, x along a and y in the plane of a and b). By those the crystal would be mechanically unstable. These numbers may be far off, and don't count as results."]}, "run_times": {"this_calculation": ["Our DFT code, r²SCAN+D3 relaxation in a fixed cell for the elastic constants, 8 runs (16 atoms, 100 k-points): from 7 s (5 steps) to 20 s (8 steps) on 16 vCPUs, summing to 1.9 min."]}}